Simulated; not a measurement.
{"formula": "C20H12N6O2", "space_group": "P2_1/c", "property": "electric field gradients and quadrupole couplings", "method": {"name": "r²SCAN+rVV10", "program": "dft", "known_error": "In our tests on 74 crystals, 83 quadrupole couplings of various elements lay typically 10% from the measured ones, and within 25% four times in five, though small ones can be far off."}, "notes": ["The gradients are for atoms at rest. Vzz is the tensor's principal value of largest size. A coupling is the size of eQVzz/h, for the isotope's tabulated quadrupole moment Q (Stone, IAEA, INDC(NDS)-0833, 2021). A site's number counts its element's sites in the structure's order.", "Our tests had no ²H, and no ¹⁴N in a molecule. Where water or a CH₃, NH₃ or NH₄ group turns, a measured coupling is an average, and can be far smaller.", "The remaining notes are on the crystal's structure and ground state.", "In a crystal of molecules, the gap in r²SCAN+rVV10 was typically 35 to 45% narrower than by G₀W₀ in our tests."], "caution": "Some of these results are doubtful; see the notes after them.", "values": {"sites": {"C1": {"Vzz_1e21_V_per_m2": 3.21, "asymmetry": 0.56}, "C2": {"Vzz_1e21_V_per_m2": 3.39, "asymmetry": 0.3}, "C3": {"Vzz_1e21_V_per_m2": 3.17, "asymmetry": 0.21}, "C4": {"Vzz_1e21_V_per_m2": 2.99, "asymmetry": 0.21}, "C5": {"Vzz_1e21_V_per_m2": 2.15, "asymmetry": 0.93}, "C6": {"Vzz_1e21_V_per_m2": 3.13, "asymmetry": 0.56}, "C7": {"Vzz_1e21_V_per_m2": 2.67, "asymmetry": 0.78}, "C8": {"Vzz_1e21_V_per_m2": -3.39, "asymmetry": 0.54}, "C9": {"Vzz_1e21_V_per_m2": 2.83, "asymmetry": 0.19}, "C10": {"Vzz_1e21_V_per_m2": -3.23, "asymmetry": 0.61}, "H1": {"Vzz_1e21_V_per_m2": 2.86, "asymmetry": 0.03, "isotope": "2H", "quadrupole_coupling_size_MHz": 0.198, "highest_NQR_line_MHz": 0.15}, "H2": {"Vzz_1e21_V_per_m2": 2.6, "asymmetry": 0.06, "isotope": "2H", "quadrupole_coupling_size_MHz": 0.18, "highest_NQR_line_MHz": 0.138}, "H3": {"Vzz_1e21_V_per_m2": 2.79, "asymmetry": 0.06, "isotope": "2H", "quadrupole_coupling_size_MHz": 0.193, "highest_NQR_line_MHz": 0.148}, "H4": {"Vzz_1e21_V_per_m2": 2.89, "asymmetry": 0.05, "isotope": "2H", "quadrupole_coupling_size_MHz": 0.2, "highest_NQR_line_MHz": 0.153}, "H5": {"Vzz_1e21_V_per_m2": 2.68, "asymmetry": 0.08, "isotope": "2H", "quadrupole_coupling_size_MHz": 0.185, "highest_NQR_line_MHz": 0.142}, "H6": {"Vzz_1e21_V_per_m2": 2.84, "asymmetry": 0.07, "isotope": "2H", "quadrupole_coupling_size_MHz": 0.196, "highest_NQR_line_MHz": 0.151}, "O": {"Vzz_1e21_V_per_m2": 12.9, "asymmetry": 0.07, "isotope": "17O", "quadrupole_coupling_size_MHz": 7.99, "highest_NQR_line_MHz": 2.39}, "N1": {"Vzz_1e21_V_per_m2": -10.0, "asymmetry": 0.36, "Vzz_axis": "at 58° to its shortest bond (to C)", "isotope": "14N", "quadrupole_coupling_size_MHz": 4.96, "highest_NQR_line_MHz": 4.16}, "N2": {"Vzz_1e21_V_per_m2": -9.4, "asymmetry": 0.41, "Vzz_axis": "at 40° to its shortest bond (to C)", "isotope": "14N", "quadrupole_coupling_size_MHz": 4.65, "highest_NQR_line_MHz": 3.96}, "N3": {"Vzz_1e21_V_per_m2": -9.14, "asymmetry": 0.46, "Vzz_axis": "at 40° to its shortest bond (to C)", "isotope": "14N", "quadrupole_coupling_size_MHz": 4.52, "highest_NQR_line_MHz": 3.91}}}, "structure": {"cell": {"a": 6.292, "b": 7.269, "c": 17.913, "beta": 103.2}, "sites": [["C", "4e", 0.0207, 0.0348, 0.1783], ["C", "4e", 0.0332, 0.0338, 0.4265], ["C", "4e", 0.1133, 0.5143, 0.6181], ["C", "4e", 0.1464, 0.0657, 0.5648], ["C", "4e", 0.1809, 0.1001, 0.4916], ["C", "4e", 0.3017, 0.5928, 0.7668], ["C", "4e", 0.3117, 0.6084, 0.6344], ["C", "4e", 0.372, 0.2007, 0.4839], ["C", "4e", 0.4096, 0.6473, 0.7109], ["C", "4e", 0.4048, 0.669, 0.5719], ["H", "4e", 0.0297, 0.0201, 0.0602], ["H", "4e", 0.059, 0.0579, 0.3694], ["H", "4e", 0.1339, 0.608, 0.3334], ["H", "4e", 0.2607, 0.1187, 0.6148], ["H", "4e", 0.3704, 0.6239, 0.8269], ["H", "4e", 0.4357, 0.2192, 0.7737], ["O", "4e", 0.4024, 0.2395, 0.4129], ["N", "4e", 0.1108, 0.5036, 0.7517], ["N", "4e", 0.3235, 0.653, 0.4986], ["N", "4e", 0.4674, 0.7379, 0.4623]], "relaxed_in": "r²SCAN+rVV10", "starting_structure": "a measured one from the Crystallography Open Database"}, "ground_state": {"method": "r²SCAN+rVV10", "program": "dft", "energy_above_hull_meV_per_atom": 289, "magnetic_order": "none"}, "notes_on_the_results": {"notes": ["By Löwdin's projections, N1's p orbital along the axis of Vzz holds 1.62 electrons, and the two across it 1.13 each on average; N2's p orbital along the axis of Vzz holds 1.55 electrons, and the two across it 1.10 each on average; N3's p orbital along the axis of Vzz holds 1.55 electrons, and the two across it 1.11 each on average. These counts move charge from anions to cations, so they compare only between sites with like neighbours, and to about 0.03 electron. In our tests such counts followed large changes of a gradient, but not always those of about 10%.", "Where the asymmetry is near 1, Vzz's sign and axis say little.", "The remaining notes are on the crystal's structure and ground state.", "Its volume ends 6% smaller than in the measured structure from which it began. The calculation leaves out thermal and zero-point expansion."]}, "run_times": {"this_property": ["r²SCAN+rVV10 single point with electric field gradients (80 atoms, 60 k-points): 34 s on 16 vCPUs (Intel Xeon).", "r²SCAN+rVV10 single point (80 atoms, 60 k-points): 62 s on 16 vCPUs (Intel Xeon).", "Together these used 26 vCPU-minutes."]}}